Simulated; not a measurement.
{"formula": "CoGeSe", "space_group": "P2_1", "property": "effective masses", "method": {"name": "r²SCAN without spin–orbit coupling or phonons, as the bare bands' conductivity masses, averaged over each edge's carriers at 300 K", "program": "The DFT code and BoltzTraP2 26.3.1", "known_error": "We have no test on the edges of a gap that may lie between d levels, whose masses depend strongly on the functional."}, "notes": ["A carrier's mass is the harmonic mean over directions.", "The distance to the next band is the least at one k-point, among the states within 0.1 eV of the edge.", "Coordinates of k are in the reciprocal axes of the conventional cell.", "The remaining notes are on the crystal's structure and ground state.", "r²SCAN puts the magnetic metals Cr, Fe and Co too low in energy beside many of their compounds, so this crystal's energy above the hull may be too high."], "caution": "Some of these results are doubtful; see the notes after them.", "structure": {"cell": {"a": 5.957, "b": 5.869, "c": 6.01, "beta": 115.68}, "sites": [["Ge", "2a", 0.149, 0, 0.1222], ["Ge", "2a", 0.3504, 0.4962, 0.4219], ["Co", "2a", 0.2648, 0.1436, 0.5423], ["Co", "2a", 0.2815, 0.6426, 0.0326], ["Se", "2a", 0.1512, 0.7667, 0.6195], ["Se", "2a", 0.3395, 0.2706, 0.9265]], "relaxed_in": "r²SCAN", "starting_structure": "a guess, made by putting other elements into a known structure and scaling its cell"}, "values": {"electron_mass_mₑ": 1.6, "electron_masses_by_direction_mₑ": {"at 7° from [10−1]": 1.0, "at 6° from [101]": 1.6, "along b": 4.8}, "electron_density_of_states_mass_mₑ": 3.0, "effective_density_of_conduction_states_at_300_K_per_cm3": 1.3e+20, "conduction_bottom_at": "zone-boundary point k = (0, 0, 0.5)", "distance_to_the_next_conduction_band_eV": 0.0, "hole_mass_mₑ": 1.2, "hole_masses_by_direction_mₑ": {"at 14° from the normal to the bc plane": 0.81, "along b": 1.2, "at 14° from c": 2.0}, "hole_density_of_states_mass_mₑ": 1.9, "effective_density_of_valence_states_at_300_K_per_cm3": 6.6e+19, "valence_top_at": "near k = (0.38, 0, 0.16)", "distance_to_the_next_valence_band_eV": 0.14}, "ground_state": {"method": "r²SCAN", "program": "dft", "energy_above_hull_meV_per_atom": 56, "magnetic_order": "none"}, "notes_on_the_results": {"notes": ["HSE06 puts the conduction bottom near k = (0.45, 0.03, −0.06), so the electrons' masses may differ from these.", "The gap of these bands, 0.40 eV, is well under HSE06's with spin–orbit coupling, 0.81, but HSE06 can overstate the gaps of such compounds, so either may be the nearer.", "The remaining notes are on the crystal's structure and ground state.", "Another structure of this formula, one built by analogy in space group Pbca, lies 11 meV per atom below the crystal.", "In r²SCAN, a gap as narrow as this crystal's is often half the real one, or less."]}, "run_times": {"this_property": ["r²SCAN single point with band energies, 5 runs (12 atoms, 120 k-points): from 20 s (bands at 86 k-points) to 35 s (bands at 320 k-points) on 16 vCPUs (AMD EPYC), summing to 2.4 min.", "r²SCAN single point with band energies (12 atoms, 120 k-points, bands at 1 k-point): 22 s on 4 vCPUs (AMD EPYC).", "BoltzTraP2, band interpolation and Boltzmann transport (12 atoms, 4 bands, 611 irreducible k-points): 6 s on 4 vCPUs (AMD EPYC).", "Together these used 39 vCPU-minutes."]}}